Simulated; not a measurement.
{"formula": "Sc2Ag", "space_group": "I4/mmm", "property": "electric field gradients and quadrupole couplings", "method": {"name": "r²SCAN", "program": "dft", "known_error": "In our tests on 74 crystals, none a known magnet or with a U, 83 quadrupole couplings lay typically 10% from the measured ones, but small ones can be far off, and in four salts with nearly degenerate d orbitals Fe's Mössbauer splittings were mostly 1.6 to 3 times too large."}, "notes": ["The gradients are for atoms at rest. Vzz is the tensor's principal value of largest size. A coupling is the size of eQVzz/h, for the isotope's tabulated quadrupole moment Q (Stone, IAEA, INDC(NDS)-0833, 2021).", "The gradients are those of the magnetic state, whose order, uneven filling of the orbitals or slight distortion can give a site a gradient or an asymmetry that the structure's symmetry forbids. Where it makes a site's atoms differ, the largest is given. An NQR line leaves out the hyperfine field of that order, which would split it.", "The remaining notes are on the crystal's structure and ground state.", "r²SCAN can give a metal moments that are too large, or that the real one lacks, and can choose the wrong order."], "caution": "Some of these results are doubtful; see the notes after them.", "structure": {"cell": {"a": 3.419, "c": 11.081}, "sites": [["Sc", "4e", 0, 0, 0.3467], ["Ag", "2a", 0, 0, 0]], "relaxed_in": "r²SCAN", "starting_structure": "a calculated one from the Alexandria database"}, "values": {"sites": {"Sc": {"Vzz_1e21_V_per_m2": 0.51, "asymmetry": 0.0, "Vzz_axis": "along c", "isotope": "45Sc", "quadrupole_coupling_size_MHz": 2.74, "highest_NQR_line_MHz": 0.587}, "Ag": {"Vzz_1e21_V_per_m2": -4.85, "asymmetry": 0.0}}}, "ground_state": {"method": "r²SCAN", "program": "dft", "energy_above_hull_meV_per_atom": 38, "magnetic_order": "ferromagnetic", "kind_of_order_is_decided_in_this_method": false}, "notes_on_the_results": {"notes": ["At Ag, a coarser mesh of k-points may change the gradient by up to a quarter, or by 0.04 × 10²¹ V/m² where it is small.", "The remaining notes are on the crystal's structure and ground state.", "The crystal lies 38 meV per atom above another structure of this formula, one from Alexandria in space group Fd-3m.", "The magnetic order is undecided, since the lowest states are too close to rank with confidence."]}, "run_times": {"this_property": ["r²SCAN single point with electric field gradients, 2 runs (3 atoms, spin-polarised): 38 s (6,561 k-points) and 75 s (16,000 k-points) on 16 vCPUs (Intel Xeon)."]}}